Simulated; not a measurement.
{"formula": "RaPb3Cl8", "space_group": "Pm-3m", "property": "spin–orbit splittings at the band edges", "method": {"name": "r²SCAN with spin–orbit coupling", "program": "dft", "known_error": "In our tests on 11 semiconductors with no atom heavier than tellurium, r²SCAN's split-off energies were typically 5% under the measured ones (in Carrier and Wei, arXiv:cond-mat/0403409), while its gaps are usually too narrow, and its spin splittings have had only one test against measurement (Sakano et al., arXiv:1205.3005)."}, "notes": ["The bands, and so the gap, were made self-consistent with spin–orbit coupling, with no atom moved.", "The crystal has an inversion, which with time reversal keeps every level twofold, so no band's spins are split.", "The ground state's gap with the coupling is from another run, whose band edges were sought in another way.", "The remaining notes are on the crystal's structure and ground state.", "Nearly all the compounds of Ra from which the hull is built are copies of like elements' compounds, so a missing competing phase is likelier than usual.", "Without spin–orbit coupling, the gap in r²SCAN+rVV10 of a halide of Tl or Pb is typically about 10% too narrow.", "With spin–orbit coupling a gap in r²SCAN+rVV10 is usually too narrow, so it needn't be nearer the real one than the gap without."], "structure": {"cell": {"a": 7.089}, "sites": [["Ra", "1a", 0, 0, 0], ["Pb", "3c", 0, 0.5, 0.5], ["Cl", "8g", 0.2582, 0.2582, 0.2582]], "relaxed_in": "r²SCAN+rVV10", "starting_structure": "a guess, made by putting other elements into another crystal's structure, with its cell estimated from like compounds, by learned potentials and a fit to DFT's volumes"}, "values": {"r²SCAN_gap_without_the_coupling_eV": 3.73, "r²SCAN_gap_with_the_coupling_eV": 3.16, "valence_top_at": "R", "conduction_bottom_at": "Γ", "valence_split_off_energy_eV": 0.017, "valence_spin_splitting_meV": 0, "valence_spin_splitting_coefficient_α_eV_Å": 0, "conduction_spin_splitting_meV": 0, "conduction_spin_splitting_coefficient_α_eV_Å": 0}, "ground_state": {"method": "r²SCAN+rVV10", "program": "dft", "energy_above_hull_meV_per_atom": 44, "magnetic_order": "none"}, "notes_on_the_results": {"notes": ["Without the coupling, the valence edge at R is a threefold level. With it, the edge there is fourfold, counting spins, and a twofold level lies 17 meV lower, which is the split-off energy.", "Without the coupling, the conduction edge isn't a threefold level that lies clear of the other bands, so it gets no split-off energy."]}, "run_times": {"this_property": ["r²SCAN single point, 2 runs (12 atoms): 5 s (32 k-points) and 8 s (108 k-points) on 4 vCPUs.", "r²SCAN single point with band energies, 2 runs (12 atoms, 32 k-points): 5 s (bands at 5 k-points) and 7 s (bands at 16 k-points) on 4 vCPUs (AMD EPYC).", "r²SCAN+SOC single point with band energies (12 atoms, 32 k-points, with a search for the band edges over many further k-points): 52 s on 16 vCPUs (AMD EPYC).", "Together these used 16 vCPU-minutes."]}}